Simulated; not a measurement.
{"material": "amorphous As₃₃Se₆₇", "family": "selector and phase-change alloys", "design": {"base": "Se", "second": "As", "second_percent": 33, "third": null, "third_percent": 0, "fourth": null, "fourth_percent": 0}, "nominal_atomic_percent": {"As": 33.0, "Se": 67.0}, "method": "One cell of this glass, which learned potentials quenched from the melt and DFT then relaxed. One cell's values scatter about the glass's. The melts were cooled under a load, which was chosen to bring six trial glasses near their measured densities. So fast a quench leaves more disorder than a real glass has, and the composition may really crystallise or unmix. VASP then calculated the cells in r²SCAN+rVV10 at one k-point, without spin. A cell counts as relaxed if no force is over 0.15 eV/Å. A learned potential proposes how the ions follow a strain or a field, and directions in which it slides are pinned. That can leave one cell's modulus a fifth too high. The moduli are Voigt's averages, an upper bound. Neighbours are counted within 0.4 Å of the sum of their covalent radii but not across four-membered rings, and their means are over the atoms. The mean bond length averages each kind of bond's median. The formation energy is from the elements' crystals and molecules, whose runs had their own cutoff and k-meshes, with no correction. The electrons' responses are plain r²SCAN's. The spectrum is of independent electrons on a finer mesh, with the empty bands raised by HSE06's shift. Tauc's line is fitted where α is 100,000 to 400,000 per cm. The index is at 1550 nm, from that spectrum alone. The index leaves out the defects' absorption, below the Tauc gap or under 0.25 eV in r²SCAN. A nearly gapless cell's index can be a fifth from the others'.", "check_against_measurements": {"summary": "Against measurements on chalcogenide films and glasses, this method's mean error, and its root-mean-square error in a change, were: density 3% low and 4% (32 cases, and 1 with no value); Young's modulus 14% low and 20% (32 cases); index 7% high and 11% (18 cases); dielectric constant κ 4% high and 24% (8 cases, and 2 with no value); Tauc gap 22% low and 29% (27 cases). Over amorphous materials of all sorts, they were 1% high and 2% for 50 bond lengths, and 1% high and 13% for 53 coordination numbers. Between like materials the Tauc gap did no better than predicting no change. There were too few cases to judge dielectric constant κ. No formation energy or thermal conductivity was compared.", "properties": {"density": {"bar": "met", "least_change_taken_as_resolved": "10%"}, "Young's modulus": {"bar": "missed, with an error in a change of 20%, against a bar of 13% and 44% for predicting no change", "least_change_taken_as_resolved": "22%"}, "refractive index": {"bar": "missed, with an error in a change of 11%, against a bar of 3.5% and 22% for predicting no change", "least_change_taken_as_resolved": "13%"}, "mean bond length": {"bar": "missed, with an error in a change of 2.7% among films, against a bar of 2% and 22% for predicting no change", "least_change_taken_as_resolved": "4%"}, "mean coordination number": {"bar": "missed, with an error in a change of 13% (15% among films), against a bar of 10% and 69% for predicting no change", "least_change_taken_as_resolved": "17%"}}, "failed": {"Tauc gap, between like materials": "an error in a change of 29%, against a bar of 9% and 24% for predicting no change"}}, "atoms_in_the_cell": {"As": 32, "Se": 65}, "density_g_per_cm3": 4.44, "youngs_modulus_gpa": 14.262, "mean_coordination": 2.351, "mean_bond_length_angstrom": 2.416, "formation_energy_ev_per_atom": -0.008, "static_dielectric_constant": 10.975, "refractive_index": 2.852, "tauc_gap_ev": 1.569, "bulk_modulus_gpa": 12.665, "shear_modulus_gpa": 5.434, "electronic_dielectric_constant": 7.904, "hse06_gap_between_levels_at_gamma_ev": 1.373, "failures": [], "structure_from_the_learned_potential": {"cubic_cell_side_angstrom": 14.197, "positions_angstrom": {"As": [[11.919, 7.722, 3.694], [2.394, 13.28, 5.612], [3.954, 9.22, 2.381], [3.863, 10.479, 6.585], [13.071, 13.254, 5.144], [6.44, 2.79, 3.056], [5.091, 1.261, 11.781], [6.498, 12.635, 13.771], [2.288, 5.498, 3.059], [3.717, 4.043, 8.022], [9.869, 7.305, 0.647], [10.227, 6.155, 11.171], [8.928, 1.994, 9.889], [2.768, 8.524, 13.59], [5.116, 6.114, 0.747], [1.224, 3.81, 1.592], [10.855, 0.519, 0.033], [7.546, 7.692, 6.895], [8.377, 10.808, 6.4], [6.624, 4.887, 11.824], [13.446, 3.522, 4.556], [6.76, 12.214, 7.647], [3.273, 4.127, 10.487], [0.829, 12.557, 2.331], [0.873, 5.618, 8.104], [12.698, 9.778, 6.152], [13.216, 9.214, 11.297], [9.883, 3.232, 3.701], [12.851, 12.806, 11.687], [5.011, 6.31, 4.546], [5.998, 14.189, 4.914], [9.386, 10.902, 14.16]], "Se": [[4.824, 3.709, 0.322], [2.034, 1.881, 2.713], [8.618, 12.586, 4.96], [10.575, 13.494, 12.202], [3.12, 6.324, 7.528], [1.464, 3.358, 7.493], [11.589, 2.995, 11.927], [4.603, 9.163, 8.462], [5.801, 10.94, 9.483], [8.674, 9.217, 1.54], [8.546, 2.936, 1.742], [6.99, 6.587, 13.512], [6.983, 9.182, 5.127], [13.609, 13.947, 9.684], [12.755, 1.928, 13.665], [12.367, 11.949, 7.067], [13.492, 11.704, 0.661], [0.407, 5.709, 4.488], [3.913, 0.874, 6.019], [7.168, 0.557, 12.789], [9.447, 0.47, 8.104], [9.862, 4.258, 12.957], [4.643, 6.02, 11.01], [2.898, 12.587, 1.114], [10.075, 3.942, 8.94], [7.078, 2.112, 5.332], [6.63, 5.556, 6.149], [10.143, 0.824, 3.623], [12.144, 7.826, 1.319], [11.963, 4.554, 6.173], [6.553, 6.216, 2.648], [2.064, 10.532, 12.418], [7.981, 6.105, 10.234], [5.753, 0.529, 2.545], [12.237, 3.297, 8.178], [11.975, 3.883, 2.649], [3.85, 4.185, 4.383], [1.244, 9.6, 10.435], [1.709, 8.938, 1.549], [1.211, 5.332, 10.484], [0.52, 0.438, 6.208], [6.797, 2.935, 9.094], [0.849, 1.344, 10.7], [4.893, 9.385, 0.168], [11.893, 11.032, 10.399], [1.838, 0.231, 12.484], [4.1, 11.619, 2.879], [0.512, 10.052, 4.74], [10.19, 8.155, 12.611], [7.632, 10.931, 12.484], [10.433, 8.074, 9.267], [8.579, 12.756, 9.154], [8.25, 12.631, 1.23], [3.806, 13.423, 11.647], [11.579, 0.898, 5.494], [2.605, 4.006, 13.829], [12.745, 7.765, 9.425], [5.426, 1.061, 9.403], [2.393, 11.991, 7.673], [0.031, 0.665, 2.209], [2.287, 8.819, 5.654], [9.75, 6.693, 4.038], [9.886, 7.19, 6.395], [11.364, 10.051, 4.177], [11.765, 13.032, 1.581]]}}, "structure_relaxed_by_dft": {"cubic_cell_side_angstrom": 14.122, "positions_angstrom": {"As": [[11.843, 7.52, 3.764], [2.3, 13.245, 5.556], [3.887, 9.217, 2.426], [3.713, 10.331, 6.473], [12.951, 13.223, 5.234], [6.302, 2.939, 2.905], [5.055, 1.298, 11.6], [6.427, 12.615, 13.66], [2.185, 5.547, 3.005], [3.715, 4.087, 7.949], [9.752, 7.221, 0.72], [10.294, 6.057, 11.252], [8.951, 2.078, 9.955], [2.626, 8.561, 13.487], [5.092, 6.098, 0.749], [1.179, 3.807, 1.547], [10.847, 0.613, 0.075], [7.533, 7.509, 7.02], [8.511, 10.458, 6.552], [6.58, 4.82, 11.815], [13.25, 3.486, 4.528], [7.003, 12.23, 7.474], [3.215, 4.075, 10.411], [0.85, 12.438, 2.276], [0.787, 5.57, 8.077], [12.527, 9.837, 6.194], [13.122, 9.179, 11.204], [9.742, 3.054, 3.582], [12.669, 12.741, 11.643], [5.021, 6.31, 4.557], [5.864, 0.085, 4.664], [9.363, 10.902, 14.073]], "Se": [[4.854, 3.673, 0.289], [1.935, 1.911, 2.78], [9.467, 11.68, 4.721], [10.45, 13.6, 12.128], [3.032, 6.378, 7.588], [1.491, 3.385, 7.339], [11.842, 3.018, 11.851], [4.601, 9.096, 8.356], [6.02, 10.826, 9.202], [8.679, 9.22, 1.576], [8.42, 2.958, 1.599], [6.933, 6.62, 13.411], [7.013, 9.054, 5.252], [13.532, 13.754, 9.618], [12.862, 1.874, 13.633], [12.235, 11.959, 7.19], [13.433, 11.673, 0.563], [0.255, 5.727, 4.427], [3.901, 0.908, 5.85], [7.125, 0.594, 12.64], [9.59, 0.5, 8.234], [10.06, 4.232, 12.927], [4.68, 5.952, 10.824], [2.96, 12.604, 1.14], [10.157, 3.982, 8.955], [6.937, 2.182, 5.192], [6.675, 5.426, 6.084], [9.93, 0.623, 3.659], [12.084, 7.613, 1.444], [11.707, 4.502, 6.096], [6.555, 6.202, 2.654], [1.962, 10.577, 12.34], [8.068, 5.968, 10.264], [5.523, 0.71, 2.349], [12.252, 3.211, 8.045], [11.854, 3.607, 2.547], [3.745, 4.246, 4.337], [1.176, 9.712, 10.302], [1.648, 9.006, 1.563], [1.122, 5.228, 10.458], [0.487, 0.49, 6.29], [6.85, 2.969, 9.03], [0.777, 1.302, 10.579], [4.767, 9.353, 0.194], [11.609, 10.929, 10.456], [1.806, 0.271, 12.404], [4.059, 11.605, 2.952], [0.391, 10.123, 4.77], [10.174, 8.091, 12.662], [7.569, 10.873, 12.424], [10.318, 8.223, 9.138], [8.691, 12.652, 9.152], [8.174, 12.629, 1.208], [3.774, 13.384, 11.565], [11.421, 0.942, 5.465], [2.617, 3.909, 13.744], [12.637, 7.781, 9.281], [5.468, 1.075, 9.23], [2.396, 11.943, 7.601], [14.077, 0.619, 2.363], [1.987, 8.671, 5.706], [9.829, 6.427, 4.152], [9.951, 7.216, 6.628], [11.231, 10.196, 4.088], [11.668, 12.921, 1.541]]}}, "run_times": ["melt and quench on a learned NEP in LAMMPS, and an anneal on PET-MAD-S 1.6, 6 runs (97 to 103 atoms): 703 to 1,156 s each on 4 vCPUs (AMD EPYC, Intel Xeon).", "r²SCAN+rVV10 relaxation in VASP, 6 runs (97 to 103 atoms): 411 to 2,178 s each on 16 vCPUs (AMD EPYC, Intel Xeon).", "r²SCAN response to a field in VASP, 3 runs (97 to 103 atoms): 2,157 to 2,661 s each on 16 vCPUs (AMD EPYC).", "r²SCAN+rVV10 force constants in VASP, 3 runs (97 to 103 atoms): 577 to 978 s each on 16 vCPUs (AMD EPYC, Intel Xeon).", "r²SCAN+rVV10 elastic constants in VASP, 6 runs (97 to 103 atoms): 636 to 1,660 s each on 16 vCPUs (AMD EPYC, Intel Xeon).", "HSE06 levels in VASP, 4 runs (97 to 103 atoms): 193 to 288 s each on 16 vCPUs (AMD EPYC).", "r²SCAN optical spectrum in VASP, 4 runs (97 to 103 atoms): 385 to 780 s each on 16 vCPUs (AMD EPYC, Intel Xeon).", "r²SCAN response to a field in VASP, with no result: 65 s on 16 vCPUs (Intel Xeon)."]}